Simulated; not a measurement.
{"formula": "CaLaAl2Si2", "space_group": "P-3m1", "property": "optical response and colour of a metal", "method": {"name": "r²SCAN", "program": "dft", "known_error": "In our tests on 21 metals, its reflectance near 633 nm missed the measured one by 4 percentage points in the median, but by 19 to 28 in copper, TiN and AuAl₂, and in an earlier test by 38 in VN."}, "notes": ["The spectrum is that of independent particles, without local fields or spin–orbit coupling. The free electrons' damping isn't calculated, but taken as 0.1 eV. The transitions between bands are smeared by 0.1 eV, and their lifetimes, which would smooth peaks and dips, are left out.", "A reflectance is a flat surface's at normal incidence, and the colour is that of its mirror reflection in daylight. They and ε are means over polarisations. The film is free-standing and has that mean ε, and the sunlight is AM1.5G. The sphere is far smaller than the wavelength, and a value for a range is a mean over photon energy. The dip is the lowest clear local minimum from 390 to 750 nm, and its place is only rough.", "r²SCAN misplaces the f levels of La, so the transitions from or to them are unreliable.", "The lowest plasmon is taken as the first energy at which ε₁ rises through zero with an ε₂ under 2, or under 5 if that zero is sharp. The strongest peak of energy loss can lie far higher. Over 8 eV ε₁ often grazes zero, so the plasmon can be many eV wide, and another zero could have counted. Its energy hasn't been tested against measurement."], "structure": {"cell": {"a": 4.2, "c": 8.94}, "sites": [["Ca", "1a", 0, 0, 0], ["La", "1b", 0, 0, 0.5], ["Al", "2d", "1/3", "2/3", 0.2503], ["Si", "2d", "1/3", "2/3", 0.7621]], "relaxed_in": "r²SCAN", "starting_structure": "a calculated one from the Alexandria database"}, "values": {"unscreened_plasma_energy_of_free_electrons_eV": 3.42, "least_unscreened_plasma_energy_over_polarisations_eV": 3.06, "polarisation_of_plasmon_and_onset": "across c", "lowest_plasmon_eV": 13.7, "interband_onset_eV": null, "reflectance_percent": {"450 nm": 42, "550 nm": 41, "633 nm": 47, "650 nm": 46}, "permittivity_at_633_nm": {"ε1": 5.7, "ε2": 15}, "dip_in_reflectance": {"wavelength_nm": 520, "reflectance_percent": 37}, "interband_ε2": {"0.5 eV": 32, "0.75 eV": 31, "1 eV": 21, "1.25 eV": 15, "1.5 eV": 16, "2 eV": 16, "3 eV": 15, "5 eV": 8.5}, "colour_CIELAB": {"L*": 71, "a*": 7, "b*": 2, "C*": 7}, "sunlight_absorbed_by_an_opaque_piece_percent": 52, "daylight_through_a_10_nm_film_percent": 33, "width_of_hyperbolic_range_eV": 0.0, "absorption_of_a_small_sphere_in_water_um2_per_um3": {"400 to 700 nm": 14, "700 to 1350 nm": 7.5}, "mean_interband_ε2_from_800_to_2500_nm": 22}, "ground_state": {"method": "r²SCAN", "program": "dft", "energy_above_hull_meV_per_atom": 34, "magnetic_order": "none"}, "notes_on_the_results": {"notes": ["The free electrons' plasma energy is 3.42 eV (3.6 across c and 3.1 along c). The plasmon is given for light polarised across c, where the crystal conducts best. That polarisation's ε₁ first rises through zero at 1.21 eV, but with an ε₂ of 15 that is too damped to count as a plasmon. The lowest zero that is sharp, or has little loss, is the plasmon at 13.70 eV.", "Up to 8 eV, the mean ε₂ of the transitions between bands has local peaks of 32 at 0.5 eV and 18 at 3.4 eV. For light polarised across c, the ε₂ of the transitions between bands is already over 1 at 0.3 eV, the lowest energy that is looked at, so no onset is given. A clear window, in which it stays under 1 just above the plasmon, is looked for only where the plasmon lies under 5 eV.", "At 633 nm, by axis, ε is 9.6 + 16i across c and −2.2 + 13i along c. Depending on the polarisation, it reflects 45% across c and 51% along c, a contrast of 6 points.", "Between 0.5 and 5 eV, a small sphere of it in water absorbs with its most prominent peak at 2.24 eV, where its cross-section for each volume is 18 μm² per μm³ and ε is −0.62 + 6.5i for the polarisation that absorbs most. By 5 eV that cross-section has risen further, to 66. The sphere's plasmon needs ε₁ near −3.5 and a small ε₂.", "From 3.38 eV to 4.99 eV, ε₁ is negative for one polarisation and positive for another, and that is the widest of several such stretches. But to count as hyperbolic it has to be larger in size than ε₂ in both, and no such range is 0.05 eV wide. Within that stretch it comes nearest at 3.56 eV, where ε is −5.6 + 20i across c and 3.5 + 12i along c."]}, "run_times": {"this_property": ["r²SCAN single point with independent-particle optics (6 atoms, 500 k-points, 74 bands, k·p interpolation between the k-points): 45 s on 4 vCPUs (AMD EPYC)."]}}